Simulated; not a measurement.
{"formula": "CaHPO3·H2O", "space_group": "P2_1/c", "property": "relaxed structure and formation energy", "method": {"name": "r²SCAN+rVV10", "program": "dft", "known_error": "On layered crystals in our tests, it missed measured formation enthalpies by 0.08 eV per atom and volumes by 1.9% on average. Its competing phases and elements may have used one too. Put on one zero, their energies agreed within 0.13 meV per atom in nine of ten, but about one magnetic run in fifty ended in another state."}, "notes": ["The hull is built from a list of measured and predicted phases of these elements, in the same method. Most of those were relaxed by a learned potential and then loosely by DFT, which in a few left the potential's cell as it was.", "The formation energy leaves out zero-point energy, which matters with so much hydrogen.", "A label such as H1 counts that element's sites, in the structure's order.", "The formation energy is relative to fcc Ca, H₂ molecules, black P (measured enthalpies usually start from red P or else from white P, which lies higher) and O₂ molecules.", "Our list of phases has no other structure of this formula, so none was compared.", "The gap in r²SCAN+rVV10 is typically 20 to 30% too narrow, by our tests."], "structure": {"cell": {"a": 7.52, "b": 6.67, "c": 7.904, "beta": 109.88}, "sites": [["Ca", "4e", 0.1075, 0.1333, 0.3486], ["H", "4e", 0.3132, 0.0549, 0.7182], ["H", "4e", 0.3955, 0.7311, 0.5146], ["H", "4e", 0.4984, 0.0888, 0.6749], ["P", "4e", 0.2272, 0.6391, 0.5119], ["O", "4e", 0.067, 0.704, 0.9556], ["O", "4e", 0.1803, 0.0211, 0.8635], ["O", "4e", 0.2616, 0.559, 0.7], ["O", "4e", 0.3604, 0.1032, 0.6244]], "relaxed_in": "r²SCAN+rVV10", "before_relaxation": {"source": "a measured one from the Crystallography Open Database", "space_group": "P2_1/c", "cell": {"a": 7.709, "b": 6.721, "c": 7.958, "beta": 109.87}, "sites": [["Ca", "4e", 0.1068, 0.1312, 0.3501], ["H", "4e", 0.321, 0.082, 0.7], ["H", "4e", 0.37, 0.713, 0.509], ["H", "4e", 0.471, 0.09, 0.661], ["P", "4e", 0.2234, 0.6348, 0.5116], ["O", "4e", 0.0696, 0.7064, 0.9584], ["O", "4e", 0.1753, 0.023, 0.8637], ["O", "4e", 0.2593, 0.554, 0.698], ["O", "4e", 0.3613, 0.1013, 0.6236]]}}, "values": {"formation_energy_eV_per_atom": -2.034, "energy_above_hull_meV_per_atom": 18, "cohesive_energy_eV_per_atom": 4.72, "band_gap_eV": 6.88, "gap_is_direct": false, "least_direct_gap_eV": 6.9, "density_g_per_cm3": 2.46, "volume_Å3_per_atom": 10.36, "magnetic_order": "none", "dimensions_of_bonding": 2, "is_polar": false, "nearest_neighbours_Å": {"H–O": 0.98, "H–P": 1.4, "P–O": 1.52, "Ca–O": 2.3}, "neighbours": {"Ca": "7 O at 2.30 to 2.56 Å", "H1": "1 O at 0.98 Å, facing 1 O at 1.77 Å (O–H···O 164°)", "H2": "1 P at 1.40 Å", "H3": "1 O at 0.98 Å, facing 1 O at 1.75 Å (O–H···O 170°)", "P": "1 H at 1.40 Å and 3 O (1 at 1.52 and 2 at 1.54 Å)", "O1": "1 P at 1.54 Å and 3 Ca (1 at 2.39, 1 at 2.46 and 1 at 2.56 Å)", "O2": "1 P at 1.54 Å and 2 Ca at 2.36 and 2.47 Å", "O3": "1 P at 1.52 Å and 1 Ca at 2.30 Å", "O4": "2 H at 0.98 Å (105° apart) and 1 Ca at 2.36 Å"}, "shortest_distances_of_other_pairs_Å": {"Ca–Ca": 3.76}, "lowest_mixture_of_other_formulas": [{"formula": "CaHPO4", "space_group": "P1", "share_of_atoms": 0.778, "formation_energy_eV_per_atom": -2.638, "structure_is_from": "the Materials Project"}, {"formula": "H2", "space_group": "I4/mmm", "share_of_atoms": 0.222, "formation_energy_eV_per_atom": -0.004, "structure_is_from": "the Materials Project"}], "energy_above_that_mixture_meV_per_atom": 18}, "measured": ["Measured at an unlisted temperature: a = 7.709 Å, b = 6.721 Å, c = 7.958 Å and β = 109.87° (Phosphorus, Sulfur, Silicon and Related Elements 176, 83, 2001; COD 1534894). The relaxed volume is 3.9% smaller. In the measured cell, the relaxed fractional coordinates put every atom but H within 0.05 Å of its measured place, and every H within 0.26 Å. A measured place of H is often rough, above all where it was found with X-rays, which hardly see H and put it too near the atom that it is bonded to.", "Measured: volume 10.77 Å³/atom (diffraction)."], "notes_on_the_results": {"notes": ["DFT reaches this structure both by itself and after a learned potential has taken the relaxation's first steps. No distortion of lower symmetry was looked for, except any that an order of spins or orbitals brings, so the crystal may be unstable against one.", "Through its 7 O, Ca shares edges with 3 Ca and 1 P, and corners with 2 Ca and 4 P. Through its 3 O, P shares an edge with 1 Ca, and corners with 4 Ca.", "The strongest bonds, judged by their lengths, form layers, and the shortest contact between those is H–O at 1.75 Å. Between atoms other than H it is O–O at 2.72 Å.", "The relaxed crystal is itself among the listed phases, one from the Materials Project, and the Materials Project or the COD lists a sample in its space group.", "No moments survive from a start with parallel spins.", "The band gap is indirect, from the zone-boundary point k = (0.5, 0, 0) to Γ. The least direct gap lies at Γ. Here k is in the reciprocal axes of the conventional cell."]}, "run_times": {"relaxation_and_ground_state": ["The learned potential PET-MAD, first guess at the structure, which DFT may not use (36 atoms): 20 s on 4 vCPUs (AMD EPYC).", "r²SCAN+rVV10 single point, 2 runs (36 atoms, 24 k-points, spin-polarised): 8 to 14 s each on 16 vCPUs (AMD EPYC).", "r²SCAN+rVV10 relaxation, 4 runs (36 atoms): from 10 s (3×3×3 k-mesh, 5 steps) to 18 s (120 k-points, 2 steps) on 16 vCPUs (AMD EPYC), summing to 59 s.", "r²SCAN+rVV10 single point with band energies, 2 runs (36 atoms, 24 k-points): 8 s (bands at 20 k-points) and 18 s (bands at 85 k-points) on 16 vCPUs (AMD EPYC).", "Together these used 30 vCPU-minutes."]}}